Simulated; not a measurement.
{"formula": "Ba(BrO3)2", "space_group": "C2/c", "property": "Seebeck coefficient against doping and temperature", "of": {"carriers": "holes"}, "method": {"name": "Boltzmann equation at a constant relaxation time, on HSE06's bands with spin–orbit coupling, as our own script fitted them to its levels and r²SCAN's", "program": "The DFT code and BoltzTraP2 26.3.1", "known_error": "In our only tests with gaps over 1 eV in r²SCAN, on three oxides and TiCoSb, whose gaps reach 2.2 eV, it fell short of all 14 measured coefficients, typically by a third."}, "notes": ["BoltzTraP2 interpolated the bands from 164 k-points that symmetry leaves distinct, and misses further points near the edges by about 1 meV.", "Each mass is that of one parabolic band with as many holes and the same conductivity or Seebeck coefficient.", "The values without an axis are for grains of all orientations side by side. In so low a symmetry the axes are the conductivity's principal ones, which are found anew at each doping and temperature.", "While one sign of carrier conducts, the coefficient depends on how the relaxation time changes with energy, and not on its length. The second set of values has scattering in proportion to the density of states, which in doped crystals missed measurements by more, nearly always falling short, and sometimes had the wrong sign.", "Doping only moves the Fermi level in the static crystal's bands, which is crude at 10²¹ per cm³. Phonon drag and polarons are left out, and whether the crystal can be so doped or so heated isn't calculated.", "The remaining notes are on the crystal's structure and ground state.", "The gap in r²SCAN is typically 20 to 30% too narrow, by our tests."], "caution": "Some of these results are doubtful; see the notes after them.", "values": {"net_doping_per_cm3": [1e+18, 1e+19, 1e+20, 1e+21], "seebeck_coefficient_microvolt_per_K": {"300 K": [742, 543, 346, 159], "600 K": [804, 606, 407, 209], "900 K": [832, 633, 435, 236]}, "seebeck_coefficient_with_scattering_by_density_of_states_microvolt_per_K": {"300 K": [692, 494, 297, 112], "600 K": [769, 571, 373, 178], "900 K": [808, 609, 411, 213]}, "seebeck_coefficient_by_axis_microvolt_per_K": {"best conducting": {"300 K": [748, 550, 352, 166], "600 K": [804, 606, 408, 208], "900 K": [825, 626, 428, 227]}, "second": {"300 K": [711, 513, 314, 117], "600 K": [789, 591, 393, 200], "900 K": [879, 680, 483, 290]}, "third": {"300 K": [724, 526, 328, 139], "600 K": [815, 617, 419, 229], "900 K": [844, 646, 448, 254]}}, "conductivity_over_relaxation_time_1e18_per_ohm_m_s": {"300 K": [0.0058, 0.058, 0.57, 5.2], "600 K": [0.0041, 0.041, 0.41, 3.8], "900 K": [0.003, 0.03, 0.3, 2.8]}, "conductivity_over_relaxation_time_by_axis_1e18_per_ohm_m_s": {"best conducting": {"300 K": [0.014, 0.14, 1.4, 13], "600 K": [0.01, 0.1, 1.0, 9.5], "900 K": [0.0074, 0.074, 0.74, 6.9]}, "second": {"300 K": [0.002, 0.02, 0.19, 1.6], "600 K": [0.0011, 0.011, 0.11, 0.98], "900 K": [0.00087, 0.0087, 0.086, 0.83]}, "third": {"300 K": [0.0015, 0.015, 0.15, 1.3], "600 K": [0.001, 0.01, 0.1, 0.93], "900 K": [0.00083, 0.0082, 0.082, 0.76]}}, "fermi_level_below_the_valence_band_top_eV": {"300 K": [-0.16, -0.11, -0.04, 0.03], "600 K": [-0.39, -0.27, -0.15, -0.02], "900 K": [-0.63, -0.45, -0.27, -0.08]}, "conductivity_mass_in_electron_masses": {"300 K": [4.9, 4.9, 4.9, 5.4], "600 K": [6.8, 6.8, 6.9, 7.4], "900 K": [9.3, 9.3, 9.4, 9.9]}, "seebeck_mass_in_electron_masses": {"300 K": [6.8, 6.8, 6.8, 6.6], "600 K": [5.5, 5.5, 5.5, 5.2], "900 K": [4.6, 4.6, 4.6, 4.3]}, "highest_power_factor_over_relaxation_time_1e10_W_per_m_K2_s": {"300 K": 13, "600 K": 17, "900 K": 16}, "doping_at_that_power_factor_per_cm3": {"300 K": 9e+20, "600 K": 1e+21, "900 K": 1e+21}, "seebeck_coefficient_at_that_power_factor_microvolt_per_K": {"300 K": 164, "600 K": 209, "900 K": 236}, "gap_of_these_bands_eV": 5.98}, "structure": {"cell": {"a": 12.352, "b": 7.994, "c": 8.582, "beta": 129.47}, "sites": [["Ba", "4e", 0, 0.1473, 0.25], ["Br", "8f", 0.1908, 0.4864, 0.6863], ["O", "8f", 0.0975, 0.3397, 0.087], ["O", "8f", 0.1435, 0.052, 0.6505], ["O", "8f", 0.1894, 0.4055, 0.5059]], "relaxed_in": "r²SCAN", "starting_structure": "a measured one from the Crystallography Open Database"}, "ground_state": {"method": "r²SCAN", "program": "dft", "energy_above_hull_meV_per_atom": 119, "magnetic_order": "none"}, "notes_on_the_results": {"notes": ["The bands are r²SCAN's, corrected by a fit to HSE06's own levels at 37 k-points. Near the edges the fit misses a point that is left out of it by about 6 meV, on average.", "The bands have a gap of 5.98 eV, against a gap of 4.87 eV in r²SCAN with spin–orbit coupling.", "Within 0.3 eV of their top, the valence bands have maxima at Γ (one valley), at the zone-boundary point k = (0.5, 0.5, 0) (2 valleys, 0.07 eV lower), at a point near k = (0.47, 0, 0.2) (2 valleys, 0.18 eV lower) and at the zone-boundary point k = (1, 0, −0.5) (one valley, 0.24 eV lower). Here k is in the reciprocal axes of the conventional cell. Valleys with a barrier of under 15 meV between them count as one.", "The highest power factor is sought among the dopings of 10¹⁷ to 10²¹ per cm³ that give the coefficient the carriers' own sign, and leave the Fermi level within 0.5 eV of the gap. At 600 and 900 K it is still rising at one of those limits."]}, "run_times": {"this_property": ["r²SCAN+SOC single point with band energies, 5 runs (18 atoms, 3×3×3 k-mesh): from 8 s (bands at 7 k-points) to 54 s (bands at 77 k-points) on 16 vCPUs, summing to 2.6 min.", "Gaussian-process model of a hybrid's correction to the bands, 3 runs: 1 to 3 s each on 4 vCPUs (AMD EPYC), summing to 6 s.", "HSE06+SOC single point with band energies, 2 runs (18 atoms, 16 k-points, light settings): 2.3 min (bands at 12 k-points) and 2.9 min (bands at 18 k-points) on 16 vCPUs (Intel Xeon).", "BoltzTraP2, band interpolation and Boltzmann transport (18 atoms, 21 bands, 164 irreducible k-points): 8 s on 4 vCPUs (AMD EPYC).", "BoltzTraP2, band interpolation and search for valleys (18 atoms, 21 bands, 164 irreducible k-points): 3 s on 4 vCPUs (AMD EPYC).", "Together these used 2.1 vCPU-hours."]}}